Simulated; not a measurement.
{"formula": "C7H5BF2O3", "space_group": "P2_1/c", "property": "band gap", "method": {"name": "HSE06, without phonons or spin–orbit coupling, but for the values that name the coupling", "program": "dft", "known_error": ""}, "notes": ["HSE06's band edges were sought on its k-mesh, at points where the ground state's bands lie at or near their edges, and where its own levels pointed to a narrower gap. So a place that symmetry doesn't fix is usually taken from those bands, and is only rough.", "Coordinates of k are in the reciprocal axes of the conventional cell."], "structure": {"cell": {"a": 7.541, "b": 9.761, "c": 9.545, "beta": 92.34}, "sites": [["C", "4e", 0.1482, 0.1432, 0.3707], ["C", "4e", 0.1513, 0.002, 0.3739], ["C", "4e", 0.2364, 0.2197, 0.4768], ["C", "4e", 0.2368, 0.1308, 0.9737], ["C", "4e", 0.2406, 0.5705, 0.9831], ["C", "4e", 0.3272, 0.1487, 0.5842], ["C", "4e", 0.3287, 0.0067, 0.5862], ["H", "4e", 0.0768, 0.1982, 0.2874], ["H", "4e", 0.0816, 0.5554, 0.7916], ["H", "4e", 0.1869, 0.6044, 0.3699], ["H", "4e", 0.2687, 0.7346, 0.6905], ["H", "4e", 0.3062, 0.0765, 0.0611], ["B", "4e", 0.2352, 0.7322, 0.9851], ["O", "4e", 0.1631, 0.066, 0.8781], ["O", "4e", 0.1944, 0.7053, 0.36], ["O", "4e", 0.266, 0.6884, 0.5998], ["F", "4e", 0.4184, 0.216, 0.6854], ["F", "4e", 0.4242, 0.5539, 0.1903]], "relaxed_in": "r²SCAN+rVV10", "starting_structure": "a measured one from the Crystallography Open Database"}, "values": {"band_gap_eV": 3.4, "gap_type": "indirect", "valence_top_at": "zone-boundary point k = (0.5, 0, 0)", "conduction_bottom_at": "zone-boundary point k = (0, 0, 0.5)", "least_direct_gap_eV": 3.55, "least_direct_gap_at": "near k = (0.37, 0.06, −0.05)", "band_gap_with_spin_orbit_eV": 3.4}, "ground_state": {"method": "r²SCAN+rVV10", "program": "dft", "energy_above_hull_meV_per_atom": 339, "band_gap_eV": 2.58, "magnetic_order": "none"}, "notes_on_the_results": {"notes": ["Spin–orbit coupling doesn't change the gap in r²SCAN on this structure, and so is taken not to change HSE06's.", "The remaining notes are on the crystal's structure and ground state.", "Its volume ends 8% smaller than in the measured structure from which it began. The calculation leaves out thermal and zero-point expansion."]}, "run_times": {"this_property": ["HSE06 single point with band energies (72 atoms, 16 k-points, bands at 5 k-points): 57 s on 32 vCPUs (Intel Xeon).", "r²SCAN single point, 2 runs (72 atoms): 15 s (60 k-points) and 20 s (16 k-points) on 16 vCPUs.", "r²SCAN single point with band energies, 3 runs (72 atoms, 16 k-points): from 21 s (bands at 10 k-points) to 51 s (bands at 60 k-points) on 16 vCPUs (Intel Xeon), summing to 95 s.", "r²SCAN+SOC single point with band energies (72 atoms, 16 k-points, with a search for the band edges over many further k-points): 31 s on 16 vCPUs (Intel Xeon).", "Together these used 73 vCPU-minutes.", "Of these, the runs added for a study of the band edges with spin–orbit coupling (methods run: r²SCAN, r²SCAN+SOC) used 43 vCPU-minutes.", "A calculation may also rest on runs that weren't added for it."]}}